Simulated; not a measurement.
{"formula": "Ag5Zn6", "space_group": "Immm", "property": "optical response and colour of a metal", "method": {"name": "r²SCAN", "program": "dft", "known_error": "In our tests on 21 metals, its reflectance near 633 nm missed the measured one by 4 percentage points in the median, but by 19 to 28 in copper, TiN and AuAl₂, and in an earlier test by 38 in VN."}, "notes": ["The spectrum is that of independent particles, without local fields or spin–orbit coupling. The free electrons' damping isn't calculated, but taken as 0.1 eV. The transitions between bands are smeared by 0.1 eV, and their lifetimes, which would smooth peaks and dips, are left out.", "A reflectance is a flat surface's at normal incidence, and the colour is that of its mirror reflection in daylight. They and ε are means over polarisations. The film is free-standing and has that mean ε, and the sunlight is AM1.5G. The sphere is far smaller than the wavelength, and a value for a range is a mean over photon energy. The dip is the lowest clear local minimum from 390 to 750 nm, and its place is only rough.", "r²SCAN puts the filled d bands of Ag too high, so any transitions from them begin too low, in a true metal by some tenths of an eV.", "The lowest plasmon is taken as the first energy at which ε₁ rises through zero with an ε₂ under 2, or under 5 if that zero is sharp. The strongest peak of energy loss can lie far higher. Over 8 eV ε₁ often grazes zero, so the plasmon can be many eV wide, and another zero could have counted. Its energy hasn't been tested against measurement."], "structure": {"cell": {"a": 4.327, "b": 6.602, "c": 12.288}, "sites": [["Ag", "2a", 0, 0, 0], ["Ag", "4i", 0, 0, 0.3099], ["Ag", "4j", 0.5, 0, 0.1576], ["Zn", "4h", 0, 0.2047, 0.5], ["Zn", "8l", 0, 0.289, 0.1441]], "relaxed_in": "r²SCAN", "starting_structure": "a calculated one from the Alexandria database"}, "values": {"unscreened_plasma_energy_of_free_electrons_eV": 7.19, "least_unscreened_plasma_energy_over_polarisations_eV": 6.45, "polarisation_of_plasmon_and_onset": "along b", "lowest_plasmon_eV": 8.44, "interband_onset_eV": null, "reflectance_percent": {"450 nm": 70, "550 nm": 67, "633 nm": 78, "650 nm": 79}, "permittivity_at_633_nm": {"ε1": -17, "ε2": 11}, "dip_in_reflectance": {"wavelength_nm": 540, "reflectance_percent": 67}, "interband_ε2": {"0.5 eV": 114, "0.75 eV": 50, "1 eV": 34, "1.25 eV": 27, "1.5 eV": 17, "2 eV": 10, "3 eV": 7.1, "5 eV": 3.4}, "plasmonic_quality_−ε1/ε2_at_633_nm": 1.5, "colour_CIELAB": {"L*": 87, "a*": 5, "b*": 0, "C*": 5}, "sunlight_absorbed_by_an_opaque_piece_percent": 20, "daylight_through_a_10_nm_film_percent": 28, "width_of_hyperbolic_range_eV": 0.0, "absorption_of_a_small_sphere_in_water_um2_per_um3": {"400 to 700 nm": 15, "700 to 1350 nm": 2.0}, "mean_interband_ε2_from_800_to_2500_nm": 41}, "ground_state": {"method": "r²SCAN", "program": "dft", "energy_above_hull_meV_per_atom": 49, "magnetic_order": "none"}, "notes_on_the_results": {"notes": ["The free electrons' plasma energy is 7.19 eV (7.5 along a, 7.5 along b and 6.4 along c). The plasmon is given for light polarised along b, where the crystal conducts best. With the transitions between bands, the lowest plasmon lies at 8.44 eV, where that polarisation's ε₁ rises through zero and ε₂, with the free electrons' part, is 1.9.", "For light polarised along b, the ε₂ of the transitions between bands is already over 1 at 0.3 eV, the lowest energy that is looked at, so no onset is given. A clear window, in which it stays under 1 just above the plasmon, is looked for only where the plasmon lies under 5 eV.", "At 633 nm, depending on the polarisation, it reflects 79% along a, 75% along b and 79% along c, a contrast of 5 points by the unrounded values.", "The absorption of a small sphere of it in water has no strong, clear peak between 0.5 and 5 eV, but rises to 149 μm² per μm³ by 5 eV. The sphere's plasmon needs ε₁ near −3.5 and a small ε₂.", "The remaining notes are on the crystal's structure and ground state.", "The crystal's relaxation began in space group C2/m with 11 atoms in the primitive cell, and ended within 0.03 Å of the higher symmetry of space group Immm."]}, "run_times": {"this_property": ["r²SCAN single point with independent-particle optics (11 atoms, 320 k-points, 160-point k-mesh for the optics, 139 bands, k·p interpolation between the k-points): 51 s on 16 vCPUs (AMD EPYC)."]}}